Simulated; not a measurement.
{"formula": "LaYCu2O2Se2", "space_group": "P4mm", "property": "phonon spectrum", "method": {"name": "harmonic phonons by finite displacements in r²SCAN", "program": "The DFT code for the forces and phonopy 4.13 for the interpolation, with our own scripts for the force constants and sums", "known_error": "In our tests of r²SCAN on insulators without moments, the highest optical frequency at Γ, without any longitudinal shift, was typically 1.3% from the measured one (91 crystals) and the entropy at 298 K 1.2% (62), with nine in ten within about 6 and 4%, but one soft polar mode was 30% too low."}, "notes": ["The force constants are from frozen waves at 8 distinct wavevectors, on a superlattice that is at least 11 Å across.", "The LO–TO splitting is from Born charges and ε∞ found by perturbation theory with r²SCAN.", "The optical frequencies at Γ are without the shift of the longitudinal modes.", "The sums over the modes are given whether or not the crystal survives to each temperature, and leave out anharmonicity and thermal expansion.", "An instability between the calculated wavevectors could be missed, as could a weak one to a uniform strain.", "The Debye temperature is that of a Debye spectrum with the same mean frequency, and can lie far from the usual one, which rests on the sound waves.", "The dispersion's lines are in the reciprocal axes of the conventional cell, and run from Γ up to the wave that doubles the primitive cell. A point with * is interpolated, which is least sure for the lowest branches, and can make a real mode imaginary. At ζ = 0 the longitudinal modes have their shift for that direction.", "The remaining notes are on the crystal's structure and ground state.", "r²SCAN binds monovalent Cu in oxides too weakly against divalent Cu and the metal, by about 0.1 eV for each Cu atom in our test against measurement. So it makes Cu₂O unstable against CuO and Cu, though the real one is stable.", "r²SCAN puts Cu's and Ag's filled d levels too high, so such a compound's gap is typically 0.6 to 1.1 eV too narrow, and can close."], "structure": {"cell": {"a": 3.966, "c": 8.777}, "sites": [["La", "1a", 0, 0, 0], ["Y", "1b", 0.5, 0.5, 0.2681], ["Cu", "2c", 0.5, 0, 0.6329], ["O", "2c", 0.5, 0, 0.1476], ["Se", "1a", 0, 0, 0.461], ["Se", "1b", 0.5, 0.5, 0.8084]], "relaxed_in": "r²SCAN", "starting_structure": "a calculated one from the Open Quantum Materials Database"}, "values": {"has_imaginary_modes": false, "highest_frequency_cm-1": 571, "optical_frequencies_at_gamma_cm-1": [53, 53, 61, 61, 94, 95, 114, 114, 136, 136, 149, 159, 159, 176, 222, 329, 333, 333, 460, 480, 480], "highest_longitudinal_frequency_at_gamma_cm-1": 559, "frequencies_at_zone_boundary_cm-1": {"Z": [23, 23, 43, 43, 67, 67, 68, 73, 95, 113, 113, 136, 136, 158, 158, 167, 186, 223, 328, 333, 333, 480, 480, 559], "X": [42, 51, 62, 70, 77, 84, 97, 108, 115, 125, 135, 138, 158, 162, 177, 182, 211, 221, 354, 359, 407, 419, 482, 498], "R": [42, 51, 65, 71, 76, 84, 88, 108, 108, 125, 135, 138, 157, 162, 180, 183, 211, 222, 352, 358, 407, 419, 485, 501], "M": [63, 63, 67, 67, 75, 85, 123, 128, 128, 160, 162, 162, 174, 174, 176, 182, 233, 233, 298, 311, 317, 317, 550, 571], "A": [63, 63, 67, 67, 75, 85, 122, 129, 129, 158, 165, 165, 173, 173, 177, 183, 233, 233, 298, 311, 318, 318, 549, 570]}, "dispersion_cm-1": {"(ζ, 0, 0)": {"ζ = 0": [0, 0, 0, 53, 55, 61, 63, 94, 95, 114, 134, 136, 145, 149, 159, 159, 176, 222, 329, 333, 429, 460, 480, 480], "ζ = 1/8*": [23, 26, 47, 55, 61, 66, 70, 90, 93, 116, 135, 146, 150, 152, 157, 164, 178, 216, 328, 339, 439, 440, 475, 490], "ζ = 1/4*": [39, 48, 56, 62, 68, 82, 85, 89, 101, 122, 132, 150, 153, 157, 171, 179, 183, 208, 330, 357, 409, 459, 462, 498], "ζ = 3/8*": [42, 53, 62, 69, 72, 85, 88, 100, 117, 128, 129, 146, 155, 160, 177, 181, 204, 214, 339, 380, 383, 441, 475, 500], "ζ = 1/2": [42, 51, 62, 70, 77, 84, 97, 108, 115, 125, 135, 138, 158, 162, 177, 182, 211, 221, 354, 359, 407, 419, 482, 498]}, "(ζ, ζ, 0)": {"ζ = 0": [0, 0, 0, 53, 55, 61, 63, 94, 95, 114, 134, 136, 145, 149, 159, 159, 176, 222, 329, 333, 429, 460, 480, 480], "ζ = 1/8*": [31, 42, 51, 61, 62, 69, 83, 86, 89, 126, 145, 148, 152, 153, 162, 165, 179, 212, 322, 334, 428, 458, 462, 502], "ζ = 1/4": [60, 60, 62, 66, 72, 81, 83, 94, 122, 144, 150, 155, 162, 166, 173, 179, 189, 215, 313, 330, 384, 410, 506, 533], "ζ = 3/8*": [62, 65, 65, 67, 75, 84, 103, 118, 132, 156, 158, 162, 169, 172, 175, 181, 220, 228, 306, 321, 341, 342, 539, 560], "ζ = 1/2": [63, 63, 67, 67, 75, 85, 123, 128, 128, 160, 162, 162, 174, 174, 176, 182, 233, 233, 298, 311, 317, 317, 550, 571]}, "(0, 0, ζ)": {"ζ = 0": [0, 0, 0, 53, 53, 61, 61, 95, 101, 114, 114, 136, 136, 159, 159, 176, 177, 222, 329, 333, 333, 480, 480, 559], "ζ = 1/8*": [8, 8, 19, 52, 52, 62, 62, 95, 99, 114, 114, 136, 136, 159, 159, 173, 180, 222, 329, 333, 333, 480, 480, 559], "ζ = 1/4*": [15, 15, 37, 48, 48, 65, 65, 93, 95, 114, 114, 136, 136, 158, 158, 170, 183, 223, 328, 333, 333, 480, 480, 559], "ζ = 3/8*": [21, 21, 44, 44, 55, 67, 67, 84, 95, 113, 113, 136, 136, 158, 158, 168, 185, 223, 328, 333, 333, 480, 480, 559], "ζ = 1/2": [23, 23, 43, 43, 67, 67, 68, 73, 95, 113, 113, 136, 136, 158, 158, 167, 186, 223, 328, 333, 333, 480, 480, 559]}}, "density_of_states": {"bin_width_cm-1": 40, "percent_of_modes": [1, 21, 14, 17, 15, 7, 0, 2, 8, 3, 2, 3, 4, 3, 0]}, "mean_frequency_cm-1": 195, "mean_frequency_by_element_cm-1": {"La": 138, "Y": 167, "Cu": 89, "O": 401, "Se": 139}, "debye_temperature_of_the_mean_frequency_K": 375, "widest_gap_cm-1": 65, "branch_groups": [{"branches": 18, "range_cm-1": [0, 233], "kinetic_energy_percent": {"Cu": 33, "Se": 33, "La": 16, "Y": 16}}, {"branches": 6, "range_cm-1": [298, 571], "kinetic_energy_percent": {"O": 96}}], "zero_point_energy_meV_per_atom": 36.4, "vibrational_free_energy_meV_per_atom": {"50 K": 36, "100 K": 31, "200 K": 11, "298 K": -19, "600 K": -153, "1000 K": -390}, "vibrational_entropy_J_per_K_mol_atoms": {"50 K": 4.7, "100 K": 12.7, "200 K": 25.2, "298 K": 33.8, "600 K": 50.3, "1000 K": 62.8}, "isochoric_heat_capacity_J_per_K_mol_atoms": {"50 K": 8.2, "100 K": 15.0, "200 K": 20.5, "298 K": 22.6, "600 K": 24.3, "1000 K": 24.7}, "isochoric_specific_heat_at_298_K_J_per_g_K": 0.332, "mean_on_site_force_constant_N_per_m": {"La": 195, "Y": 176, "Cu": 35, "O": 161, "Se": 102}, "rms_displacement_along_one_axis_at_298_K_Å": {"La": 0.077, "Y": 0.08, "Cu": 0.151, "O": 0.084, "Se": 0.101}, "rms_displacement_along_one_axis_at_0_K_Å": {"La": 0.033, "Y": 0.037, "Cu": 0.059, "O": 0.055, "Se": 0.044}, "rms_displacement_by_axis_at_298_K_Å": {"La": {"c": 0.086, "perpendicular to c": 0.072}, "Y": {"c": 0.083, "perpendicular to c": 0.078}, "Cu": {"c": 0.142, "perpendicular to c": 0.156}, "O": {"c": 0.096, "perpendicular to c": 0.077}, "Se": {"c": 0.099, "perpendicular to c": 0.102}}}, "ground_state": {"method": "r²SCAN", "program": "dft", "energy_above_hull_meV_per_atom": 19, "magnetic_order": "none"}, "notes_on_the_results": {"notes": ["The zone's boundary is listed only where a wave doubles the cell. The softest mode there has 33% of its kinetic energy on La, 23% on Y, 20% on Cu and 18% on Se, and moves the atoms mostly perpendicular to c."]}, "run_times": {"this_property": ["r²SCAN single point, 13 runs (8 atoms, 256 k-points): 19 to 50 s each on 4 vCPUs (AMD EPYC), summing to 8.7 min.", "r²SCAN single point, 44 runs: from 21 s (16 atoms, 128 k-points) to 52 s (32 atoms, 64 k-points) on 16 vCPUs (AMD EPYC), summing to 23 min.", "r²SCAN DFPT permittivity and Born charges with their ground state (8 atoms, 100 k-points, 324-point k-mesh for the density and further k-points of its own for the field's response): 96 s on 4 vCPUs (AMD EPYC).", "phonopy, phonon spectrum and thermal properties from given force constants (8 atoms): 3 s on 4 vCPUs (AMD EPYC).", "phonopy, phonon density of states from given force constants (8 atoms): 2 s on 4 vCPUs (AMD EPYC).", "phonopy, phonon dispersion from given force constants (8 atoms): 2 s on 4 vCPUs (AMD EPYC).", "Together these used 6.8 vCPU-hours."]}}